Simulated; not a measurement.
{"formula": "Sr4RhBi", "space_group": "C2/c", "property": "Bader charges", "method": {"name": "r²SCAN, with Bader's analysis of the density", "program": "our DFT code", "known_error": "In our tests on over 100 crystals, our DFT code's and VASP's mean charges of an element differed by 0.01 e in the median, and by about 0.3 e at most, in perchlorates, where our DFT code's match a calculation with all the electrons."}, "notes": ["A Bader charge is not an oxidation state: in a salt it's usually smaller, and in an alloy it also counts how the atoms share the space.", "Our own script averages the atoms' charges, and gives any maximum of the density on a bond between two like atoms of a non-metal or metalloid to those atoms.", "The values leave out spin–orbit coupling.", "The remaining notes are on the crystal's structure and ground state.", "r²SCAN can give a metal moments that are too large, or that the real one lacks, and can choose the wrong order."], "caution": "Some of these results are doubtful; see the notes after them.", "values": {"mean_charges_e": null}, "structure": {"cell": {"a": 10.038, "b": 14.82, "c": 6.963, "beta": 120.41}, "sites": [["Sr", "8f", 0.1149, 0.17, 0.0822], ["Sr", "8f", 0.2223, 0.4408, 0.304], ["Rh", "4e", 0, 0.0003, 0.25], ["Bi", "4e", 0, 0.6332, 0.25]], "relaxed_in": "r²SCAN", "starting_structure": "a calculated one from the Alexandria database"}, "ground_state": {"method": "r²SCAN", "program": "our DFT code", "energy_above_hull_meV_per_atom": 53, "magnetic_order": "ferromagnetic", "kind_of_order_is_decided_in_this_method": false}, "notes_on_the_results": {"notes": ["A run for this analysis departs from the ground state's: a moment differs by 0.20 μB. So one of the two isn't converged, or they are in different states. For that reason its figures, which follow, don't count as the crystal's values.", "Bader charges, in e, as each element's mean: Sr +1.12, Rh −2.33 and Bi −2.17.", "The atoms' regions have mean volumes, in Å³, of: Sr 27.6, Rh 46.9 and Bi 66.2."]}, "run_times": {"this_property": ["Our DFT code, r²SCAN single point with Bader charges, 2 runs (12 atoms, 224 k-points, spin-polarised): 1.7 to 2.1 min each on 16 vCPUs (AMD EPYC)."]}}